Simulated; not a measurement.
{"film": "amorphous In–Ge oxide (In:Ge = 5:1)", "defect": "one added H", "series": "Added H atoms in amorphous In–Ge oxide (In:Ge = 5:1), from site to site", "method": "Plane-wave PAW DFT in our DFT code, at the one k-point (¼, ¼, ¼) and at the film's own fixed lattice. r²SCAN found the structures, with the middle of a smooth cutoff at 330 eV in the searches and then at 540 eV. HSE06, DD-PBE0 and HISS are single points at those structures, at 510 eV. DD-PBE0 has 1/ε∞ = 0.26 of exact exchange, by the film's calculated ε∞, and HISS is a double range-separated hybrid. An even number of electrons was relaxed without spin, and then tested for a lower magnetic state in r²SCAN, but in the hybrids only at saddles with a narrow gap. \"HSE06, relaxed\" is no single point, but has each structure converged again in HSE06. At each charge DFT relaxed starting structures about the site, and for a full shell that stayed there a learned potential proposed more. The lowest form at the site was taken, which needn't be the lowest in the cell. Where hops were searched, it then settled, step by step, into any lower minimum that it reaches with its electrons kept, either over less than 0.2 eV or, if that minimum is no hop away, by a way no higher than its lowest hop. Values are for the settled form unless they say otherwise. H was searched throughout one sphere, of radius 3.5 Å about an O, so its forms lie at different places. At +1 it's a hydroxyl. At −1 it was searched as H⁻ on metal, and separately as a hydroxyl beside two electrons that metals trap within 4.2 Å of the H, and a level takes the lower of those in each method unless it says otherwise. That second search mostly began by drawing two metals together as the O between them made way, or by making room for a lone pair on any Sn, Sb or Ge. It had no learned potential, hops or settling, so how fast its form arises is unknown, and charge 0 wasn't started from it. A hop moves an O or H by over 1.5 Å to another site, or changes what an H is bonded to. It keeps any trapped electrons at every minimum and saddle on its way, and in r²SCAN has a barrier back of at least 0.15 eV. Its barrier is r²SCAN's highest saddle over the start, with no zero-point energy or correction for images. Where it has several, those within 0.1 eV of that one were tested too, and some lower ones, as where its prefactor is large. Its rate adds the waiting time over any of them that lengthens the wait by a quarter or more in some method. An untested one may still be the slowest. A rate is along that one way, and counts no time in any minimum but the start. A hop's end may fall further. A single hop may be undone, so these aren't the activation energies of diffusion. Climbing-image nudged elastic bands (NEBs) ran towards the likeliest neighbouring minima. A saddle was sought at each hump, and any that converged was relaxed down both sides, until saddles, or NEBs with no hump, joined the two ends, or a few rounds had run. The lowest hops found are given, with each sort of end in turn. Rates are from harmonic transition-state theory with quantum modes and no thermal expansion, times Skodje and Truhlar's tunnelling factor for a parabolic barrier. A prefactor is one saddle's rate divided by exp(−barrier/kT), so it includes the zero-point energy, which the barrier leaves out. Every method's rate has r²SCAN's prefactor, in which any other mode within 15 cm⁻¹ of zero counts as 15. The modes are the whole cell's, at the lower cutoff. Structures and charges are r²SCAN's. A metal counts as bonded to O and to H within 2.65 and 2.45 Å for In and 2.35 and 2.1 Å for Ge. A bond to O is broken or made if it passes that by 0.15 Å on both sides. Coordinates are in Å from the O, the vacant site, the H or the middle of two H.", "film's_making": "The film is modelled by 6 cubic and periodic cells of 155 atoms, with no surface and no hydrogen of their own. They're fully oxidised (In at +3, Ge at +4), so no cation dopes them, and they have no carriers. A learned potential cooled each from a melt, at 30 K/ps from 1,900 to 700 K, at no pressure. Its cations began mixed at random, and cells so small can't show whether they would separate. 1 more of this film's cells was dropped for beginning to crystallise. r²SCAN relaxed the cells to zero pressure, though a cube keeps a shear stress, mostly of 1 to 2 GPa, and aged them: it put a vacancy (neutral, and +2) or a proton at each O, or a hydride beside each metal atom, relaxed, undid that and relaxed again, and kept forms that were over 0.04 eV lower with no O–O or metal–metal bond. A wider search can still find lower ones. A sputtered or ALD film isn't made so, and its structure may differ.", "known_errors": "A random sample of defects was repeated, across some tens of amorphous oxides of In or Sn with various other cations. At the same structures, 55 r²SCAN barriers differed in VASP by 0.04 eV (root mean square; 5% of their mean). Against the RPA at the same structures, 227 barriers differed by 14% of their mean in r²SCAN, 8% in HSE06, 7% in DD-PBE0 and 18% in HISS (root mean squares). On average r²SCAN's were 7% lower, and HISS's 7% higher. The following tests are of the same methods in amorphous In–Ga–Zn oxides, and not in this film. At 34 sites r²SCAN's search was repeated with twice the effort and another seed. Of their 50 lowest barriers, 37 stayed within 0.05 eV. The rest moved by a median of 24%, and three several-fold, mostly as the defect began in another form. At the full cutoff and with opposite finite differences, 12 hops' r²SCAN prefactors moved by 0.08 of a decade (root mean square; 20%), but the harmonic approximation itself wasn't tested. Converged again in cells eight times as large, in r²SCAN at the lower cutoff, 61 barriers moved by 0.10 eV (root mean square; 12% of their mean), and most where the defect rearranges the film widely. Nine more had saddles whose filled level lay over r²SCAN's conduction edge or within 0.3 eV of it, and at least four of those ionised. Even with their electrons kept at the defect, the nine fell by 25% on average (17% in HSE06 at those structures), and two by over 75%. ", "lab_check": "Nothing that this method gives for defects in this film has been checked against measurements. Against six measured amorphous oxides with Sn or Mg, HSE06's gaps were on average 31% too narrow, and HISS's and DD-PBE0's 12 and 15% off (root mean squares). What follows is of the same method in oxides of In, Ga and Zn alone. We found no measurement of single hops in a film, or of H⁻'s, so only H⁺'s long-range diffusion was tested. For H⁺ in crystalline In₂O₃, HSE06's diffusivity at 450 °C was 6 times the measured one, within our bar of 30 times, but its activation energy was 44% (0.21 eV) too high, which misses our bar of 25%. In amorphous InGaZnO₄, HSE06's diffusivity (a geometric mean of eight cells) was off from four measured ones by a factor of 12 (from the logarithms' root mean square), within the bar of 30, being about 12 times too low at 100 °C and 19 times too high at 400. Its activation energy was 54% (0.44 eV) over the slope through those four, which misses the bar of 25%, and the other methods' were 46 to 68% over. The search was widened after the first comparison, in which HSE06 had a factor of 14 and 61%. The four are from one study, by way of a later paper's figure, of films rich in H whose ratio we took to be 1:1:1, and don't lie on one line: deuterium's slope up to 200 °C is 0.89 eV, and H's from 300 °C is 1.29. In crystalline ZnO, where we set no bar as measured slopes disagree, HSE06's diffusivity at 300 °C was about 85 times two measured ones, which traps may lower. Models of films' anneals and transistors' drift that were built on like calculations have missed their tests against measurements.", "cell": {"atoms": "In50 Ge10 O95", "side_Å": 12.81, "film's_density_g/cm³": 6.45}, "site": "cell 3, site 89, an O that was chosen at random, apart from its cell's others", "charges": [{"charge": "+1", "start": {"hydrogen_is": "a hydroxyl", "hydrogen": [{"nearest_O_Å": 0.984, "next_O_Å": 1.82, "between_those_O_Å": 2.79, "nearest_O's_metals": "In at 2.20 Å (6 O), In at 2.29 Å (6 O), In at 2.40 Å (6 O)", "Bader_charge_e": 0.6}]}, "search": "17 relaxations at neighbouring places, 33 NEBs and 38 saddles", "hops": [{"hop": "the proton moves to another O", "saddles_on_the_way": 1, "H_moves_Å": [1.19], "film's_change": {"furthest_move": "In by 0.84 Å", "move_over_0.5_Å": "1 In and 1 O", "bonds_broken": "2 In–O", "bonds_made": "1 In–O"}, "saddle": {"its_unstable_mode_moves_most": "O", "hydrogen": [{"nearest_O_Å": 1.001, "next_O_Å": 1.73, "between_those_O_Å": 2.64, "nearest_O's_metals": "Ge at 1.79 Å (4 O), In at 2.33 Å (5 O), In at 2.55 Å (6 O)", "Bader_charge_e": 0.65}], "moving_O's_metals": "Ge at 1.79 Å (4 O), In at 2.33 Å (5 O), In at 2.55 Å (6 O)", "atoms_within_3.5_Å_of_the_moving_O_xyz": "O 0.00 0.00 0.00; H -0.95 0.15 0.27; Ge 1.40 1.12 -0.13; In 0.07 -2.28 -0.47; In -0.67 0.77 -2.34; O -2.51 -0.50 0.63; O -1.11 -1.42 -1.95; O 1.54 1.15 -1.87; O 1.50 -2.19 0.94; O 2.77 0.34 0.59; O -1.85 1.92 -1.03; O 1.04 2.73 0.43; O -0.47 1.24 2.96; In -1.98 -0.08 2.71", "imaginary_wavenumber_cm⁻¹": 55}, "end": {"hydrogen_is": "a hydroxyl", "hydrogen": [{"nearest_O_Å": 0.991, "next_O_Å": 1.8, "between_those_O_Å": 2.73, "nearest_O's_metals": "Ge at 1.79 Å (4 O), In at 2.39 Å (5 O)", "Bader_charge_e": 0.63}]}, "end_over_the_start_eV": {"r²SCAN": 0.3, "HSE06": 0.24, "DD-PBE0": 0.24, "HISS": 0.19, "HSE06, relaxed": 0.24}, "barrier_eV": {"r²SCAN": 0.5, "HSE06": 0.47, "DD-PBE0": 0.47, "HISS": 0.47}, "barrier's_range_across_methods": {"eV": 0.03, "percent_of_their_mean": 6}, "zero-point_change_eV": -0.05, "rates": {"100 °C": {"prefactor_THz": 29.0, "log10_of_the_rate_per_second": {"r²SCAN": 6.7, "HSE06": 7.1, "DD-PBE0": 7.1, "HISS": 7.1}, "range_in_decades": 0.4, "H's_rate_over_D's": 1.4}, "250 °C": {"prefactor_THz": 22.0, "log10_of_the_rate_per_second": {"r²SCAN": 8.5, "HSE06": 8.8, "DD-PBE0": 8.8, "HISS": 8.8}, "range_in_decades": 0.3, "H's_rate_over_D's": 1.2}, "400 °C": {"prefactor_THz": 19.0, "log10_of_the_rate_per_second": {"r²SCAN": 9.5, "HSE06": 9.7, "DD-PBE0": 9.7, "HISS": 9.8}, "range_in_decades": 0.2, "H's_rate_over_D's": 1.2}}, "notes": ["At the saddle, a run in relaxed HSE06 failed."]}, {"hop": "the proton moves to another O", "saddles_on_the_way": 3, "H_moves_Å": [1.96], "film's_change": {"furthest_move": "O by 0.87 Å", "move_over_0.5_Å": "1 O", "bonds_broken": "1 In–O"}, "saddle": {"its_unstable_mode_moves_most": "H", "hydrogen": [{"nearest_O_Å": 1.164, "next_O_Å": 1.29, "between_those_O_Å": 2.46, "nearest_O's_metals": "Ge at 1.77 Å (4 O), In at 2.34 Å (5 O)", "Bader_charge_e": 0.61}], "atoms_within_3.5_Å_of_the_moving_H_xyz": "H 0.00 0.00 0.00; O 0.19 -0.39 -1.08; O -0.26 0.52 1.16; Ge 1.63 0.53 -1.52; In -1.94 -0.68 1.24; In 0.17 2.58 0.83; O 1.33 2.18 -0.94; O -2.75 -1.19 -0.66; O -0.75 -2.45 1.71; In 0.17 -2.65 -1.71; O 3.06 -0.19 -0.83; O 1.68 -2.70 -0.37; O 2.28 -0.78 2.21; O -1.79 1.44 -2.42; In 1.34 -2.58 1.75; O 1.87 1.91 2.08", "imaginary_wavenumber_cm⁻¹": 657}, "end": {"hydrogen_is": "a hydroxyl", "hydrogen": [{"nearest_O_Å": 0.985, "next_O_Å": 1.77, "between_those_O_Å": 2.75, "nearest_O's_metals": "In at 2.08 Å (5 O), In at 2.17 Å (6 O)", "Bader_charge_e": 0.61}]}, "end_over_the_start_eV": {"r²SCAN": 0.14, "HSE06": 0.11, "DD-PBE0": 0.12, "HISS": 0.11, "HSE06, relaxed": 0.11}, "barrier_eV": {"r²SCAN": 0.63, "HSE06": 0.63, "DD-PBE0": 0.64, "HISS": 0.71, "HSE06, relaxed": 0.63}, "barrier's_range_across_methods": {"eV": 0.09, "percent_of_their_mean": 13}, "zero-point_change_eV": -0.14, "other_saddles_that_slow_it": [{"over_r²SCAN's_highest_eV": {"r²SCAN": -0.05, "HSE06": -0.06, "DD-PBE0": -0.07, "HISS": -0.14}, "imaginary_wavenumber_cm⁻¹": 144, "zero-point_change_eV": -0.04, "prefactor_THz": {"100 °C": 28.0, "250 °C": 26.0, "400 °C": 25.0}}, {"over_r²SCAN's_highest_eV": {"r²SCAN": -0.13, "HSE06": -0.16, "DD-PBE0": -0.17, "HISS": -0.24}, "imaginary_wavenumber_cm⁻¹": 55, "zero-point_change_eV": -0.05, "prefactor_THz": {"100 °C": 29.0, "250 °C": 22.0, "400 °C": 19.0}}], "rates": {"100 °C": {"prefactor_THz": 1100.0, "log10_of_the_rate_per_second": {"r²SCAN": 5.6, "HSE06": 5.7, "DD-PBE0": 5.6, "HISS": 5.2, "HSE06, relaxed": 5.6}, "range_in_decades": 0.5, "H's_rate_over_D's": 1.5}, "250 °C": {"prefactor_THz": 410.0, "log10_of_the_rate_per_second": {"r²SCAN": 7.7, "HSE06": 7.8, "DD-PBE0": 7.8, "HISS": 7.5, "HSE06, relaxed": 7.8}, "range_in_decades": 0.3, "H's_rate_over_D's": 1.4}, "400 °C": {"prefactor_THz": 240.0, "log10_of_the_rate_per_second": {"r²SCAN": 8.9, "HSE06": 8.9, "DD-PBE0": 8.9, "HISS": 8.7, "HSE06, relaxed": 8.9}, "range_in_decades": 0.2, "H's_rate_over_D's": 1.3}}, "notes": ["Its rates, and H's over D's (in r²SCAN), count the other saddles given too, while the barrier and the prefactor beside them are those of r²SCAN's highest alone. A height over it is from single points at both saddles, as the search left them, with spin tested only at a narrow gap. Relaxed HSE06 takes HSE06's."]}, {"hop": "the proton moves to another O", "saddles_on_the_way": 1, "H_moves_Å": [1.98], "film's_change": {"furthest_move": "In by 0.89 Å", "move_over_0.5_Å": "1 In", "bonds_broken": "1 In–O", "bonds_made": "1 In–O"}, "saddle": {"its_unstable_mode_moves_most": "H", "hydrogen": [{"nearest_O_Å": 1.183, "next_O_Å": 1.31, "between_those_O_Å": 2.42, "nearest_O's_metals": "In at 2.10 Å (5 O), In at 2.14 Å (6 O), In at 2.22 Å (6 O)", "Bader_charge_e": 0.6}], "atoms_within_3.5_Å_of_the_moving_H_xyz": "H 0.00 0.00 0.00; O 0.42 -0.70 -0.86; O -0.64 0.19 1.12; In -1.14 -1.89 0.16; O 2.12 0.95 0.15; In 2.01 -1.24 0.41; In -1.76 1.94 0.60; O 0.46 -2.41 1.36; O 0.01 2.96 -0.25; In -0.27 -0.88 -2.87; O -0.16 1.31 -2.78; O -2.67 1.08 -1.10; In 1.41 2.26 -1.64; O -1.91 -1.81 -1.78; In 0.05 0.77 3.14", "imaginary_wavenumber_cm⁻¹": 1084}, "end": {"hydrogen_is": "a hydroxyl", "hydrogen": [{"nearest_O_Å": 0.971, "next_O_Å": 1.94, "between_those_O_Å": 2.58, "nearest_O's_metals": "In at 2.14 Å (6 O), In at 2.16 Å (5 O), In at 2.28 Å (6 O)", "Bader_charge_e": 0.59}]}, "end_over_the_start_eV": {"r²SCAN": 0.32, "HSE06": 0.27, "DD-PBE0": 0.26, "HISS": 0.19, "HSE06, relaxed": 0.28}, "barrier_eV": {"r²SCAN": 0.81, "HSE06": 0.82, "DD-PBE0": 0.82, "HISS": 0.85, "HSE06, relaxed": 0.83}, "barrier's_range_across_methods": {"eV": 0.04, "percent_of_their_mean": 5}, "zero-point_change_eV": -0.11, "rates": {"100 °C": {"prefactor_THz": 260.0, "log10_of_the_rate_per_second": {"r²SCAN": 3.5, "HSE06": 3.4, "DD-PBE0": 3.4, "HISS": 3.0, "HSE06, relaxed": 3.2}, "range_in_decades": 0.5, "H's_rate_over_D's": 5.5}, "250 °C": {"prefactor_THz": 68.0, "log10_of_the_rate_per_second": {"r²SCAN": 6.1, "HSE06": 6.0, "DD-PBE0": 5.9, "HISS": 5.7, "HSE06, relaxed": 5.9}, "range_in_decades": 0.4, "H's_rate_over_D's": 3.1}, "400 °C": {"prefactor_THz": 36.0, "log10_of_the_rate_per_second": {"r²SCAN": 7.5, "HSE06": 7.4, "DD-PBE0": 7.4, "HISS": 7.2, "HSE06, relaxed": 7.3}, "range_in_decades": 0.3, "H's_rate_over_D's": 2.4}}}]}, {"charge": "−1", "start": {"hydrogen_is": "H on metal", "hydrogen": [{"nearest_O_Å": 2.466, "its_metals": "In at 1.80 Å (5 O), In at 2.16 Å (5 O)", "Bader_charge_e": -0.41}]}, "search": "22 relaxations at neighbouring places, 9 NEBs and 13 saddles", "ionising": "It can give electrons to the conduction band, as it becomes a hydroxyl. In r²SCAN the lowest such way found has its top 0.76 eV over the start. That is only an upper bound, and has no rate, since the band lies well over its true edge at this k-point. That way is lower than any hop that was found at this charge, so in r²SCAN it would probably ionise first.", "hops": [{"hop": "H moves among the metals", "saddles_on_the_way": 1, "H_moves_Å": [2.74], "film's_change": {"furthest_move": "O by 1.51 Å", "move_over_0.5_Å": "4 O", "bonds_broken": "1 In–O", "bonds_made": "1 In–O"}, "saddle": {"its_unstable_mode_moves_most": "H", "hydrogen": [{"nearest_O_Å": 2.261, "its_metals": "Ge at 1.68 Å (4 O), In at 2.36 Å (5 O), In at 2.39 Å (5 O)", "Bader_charge_e": -0.47}], "atoms_within_3.5_Å_of_the_moving_H_xyz": "H 0.00 0.00 0.00; Ge 1.58 -0.56 -0.08; O 1.79 0.86 1.08; In -1.11 1.98 -0.63; O -2.07 0.12 -1.11; O 0.83 -2.10 -0.76; In -0.63 -1.19 -1.98; O 1.98 -0.03 -1.69; In 0.26 1.28 2.48; O -1.42 2.19 1.52; O -0.30 -0.58 3.20; O 2.94 -1.41 0.77", "imaginary_wavenumber_cm⁻¹": 209}, "end": {"hydrogen_is": "H on metal", "hydrogen": [{"nearest_O_Å": 2.441, "its_metals": "Ge at 1.55 Å (4 O)", "Bader_charge_e": -0.37}]}, "end_over_the_start_eV": {"r²SCAN": 0.34, "HSE06": 0.53, "DD-PBE0": 0.54, "HISS": 0.71}, "barrier_eV": {"r²SCAN": 0.99, "HSE06": 1.1, "DD-PBE0": 1.12, "HISS": 1.26, "HSE06, relaxed": 1.07}, "barrier's_range_across_methods": {"eV": 0.28, "percent_of_their_mean": 25}, "zero-point_change_eV": -0.03, "rates": {"100 °C": {"prefactor_THz": 18.0, "log10_of_the_rate_per_second": {"r²SCAN": -0.1, "HSE06": -1.6, "DD-PBE0": -1.8, "HISS": -3.8, "HSE06, relaxed": -1.2}, "range_in_decades": 3.7, "H's_rate_over_D's": 1.0}, "250 °C": {"prefactor_THz": 17.0, "log10_of_the_rate_per_second": {"r²SCAN": 3.7, "HSE06": 2.6, "DD-PBE0": 2.5, "HISS": 1.1, "HSE06, relaxed": 2.9}, "range_in_decades": 2.7, "H's_rate_over_D's": 1.0}, "400 °C": {"prefactor_THz": 16.0, "log10_of_the_rate_per_second": {"r²SCAN": 5.8, "HSE06": 5.0, "DD-PBE0": 4.8, "HISS": 3.8, "HSE06, relaxed": 5.2}, "range_in_decades": 2.1, "H's_rate_over_D's": 1.1}}, "notes": ["At the end, relaxing in HSE06 led to another structure, with a move of 0.7 Å, so that has no value."]}, {"hop": "H moves among the metals", "saddles_on_the_way": 1, "H_moves_Å": [5.19], "film's_change": {"furthest_move": "O by 0.78 Å", "move_over_0.5_Å": "3 O", "bonds_broken": "2 In–O"}, "saddle": {"its_unstable_mode_moves_most": "H", "hydrogen": [{"nearest_O_Å": 1.999, "its_metals": "In at 1.81 Å (5 O)", "Bader_charge_e": -0.29}], "atoms_within_3.5_Å_of_the_moving_H_xyz": "H 0.00 0.00 0.00; In 1.55 -0.68 0.64; O -1.61 0.92 -0.74; O 1.74 -0.80 -1.49; O 0.60 0.08 2.41; O 0.04 -2.48 0.89; In -0.62 0.91 -2.53; In -2.53 -0.96 -0.60; O 1.63 2.60 0.59; In -1.20 -1.81 2.49; O -2.83 -0.83 1.52; O 1.06 2.25 -2.27; In 0.67 2.19 2.63; O -1.40 2.50 1.99", "imaginary_wavenumber_cm⁻¹": 230}, "end": {"hydrogen_is": "H on metal", "hydrogen": [{"nearest_O_Å": 2.283, "its_metals": "In at 1.87 Å (4 O), In at 2.04 Å (4 O)", "Bader_charge_e": -0.45}]}, "end_over_the_start_eV": {"r²SCAN": 0.88, "HSE06": 0.91, "DD-PBE0": 0.92, "HISS": 0.99, "HSE06, relaxed": 0.92}, "barrier_eV": {"r²SCAN": 1.44, "HSE06": 1.5, "DD-PBE0": 1.52, "HISS": 1.61, "HSE06, relaxed": 1.43}, "barrier's_range_across_methods": {"eV": 0.17, "percent_of_their_mean": 11}, "zero-point_change_eV": -0.05, "rates": {"100 °C": {"prefactor_THz": 280.0, "log10_of_the_rate_per_second": {"HSE06": -5.8, "DD-PBE0": -6.1, "HISS": -7.2, "HSE06, relaxed": -4.9}, "range_in_decades": 2.3, "H's_rate_over_D's": 1.5}, "250 °C": {"prefactor_THz": 240.0, "log10_of_the_rate_per_second": {"HSE06": -0.1, "DD-PBE0": -0.3, "HISS": -1.1, "HSE06, relaxed": 0.6}, "range_in_decades": 1.7, "H's_rate_over_D's": 1.3}, "400 °C": {"prefactor_THz": 220.0, "log10_of_the_rate_per_second": {"HSE06": 3.1, "DD-PBE0": 3.0, "HISS": 2.3, "HSE06, relaxed": 3.6}, "range_in_decades": 1.3, "H's_rate_over_D's": 1.3}}, "notes": ["At the saddle, in r²SCAN, the highest filled level lies over the conduction edge or within 0.3 eV of it, so in a larger cell the band may take its electrons."]}]}], "note_on_the_runs": "A run of rough relaxations has up to four, with the time of all and the steps of the longest.", "run_times": ["rough r²SCAN relaxations of a search, in our DFT code, 11 runs (156 atoms): 204 to 1,172 s each on 4 vCPUs (AMD EPYC, Intel Xeon).", "rough r²SCAN bands, with their saddles and descents, in our DFT code, 42 runs (156 atoms): 209 to 6,535 s each on 4 vCPUs (AMD EPYC, Intel Xeon).", "r²SCAN saddle search and single point, in our DFT code, 6 runs (156 atoms): 168 to 645 s each on 8 vCPUs (AMD EPYC, Intel Xeon).", "single points in HSE06, DD-PBE0, HISS, with the search for lower states, in our DFT code, 10 runs (156 atoms): 36 to 94 s each on one H100.", "r²SCAN relaxation and single point, in our DFT code, 5 runs (156 atoms): 146 to 598 s each on 8 vCPUs (AMD EPYC, Intel Xeon).", "HSE06 relaxation and single point, in our DFT code, 5 runs (156 atoms): 21 to 29 s each on one H100.", "the whole cell's rough r²SCAN force constants, by finite differences, in our DFT code, 8 runs (156 atoms): 155 to 249 s each on one H100.", "HSE06 saddle search and single point, in our DFT code, 4 runs (156 atoms): 28 to 45 s each on one H100.", "single points in r²SCAN, HSE06, DD-PBE0, HISS, with the search for lower states, in our DFT code, 3 runs (156 atoms): 40 to 59 s each on one H100."]}